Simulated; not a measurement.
{"subject": "a clean grain boundary", "material": "Rh (fcc)", "boundary": "Σ9 (221)[1-10] symmetric tilt boundary", "method": "Plane-wave PAW DFT in our DFT code, at 0 K, without vibrations or spin–orbit coupling. The cell is a periodic bicrystal of 38 atoms, with two equivalent boundaries about 12 Å apart. r²SCAN relaxed its atoms (to 0.01 eV/Å, from a shaken start in place of the program's test for saddles) and its third vector, with the other two held at r²SCAN's bulk lattice. The boundary's energy is the bicrystal's excess over the perfect crystal, on the same k-points in the plane. The work of separation is the energy to part one boundary into two faces in the same repeat, so it has no plastic work and no larger reconstruction. The faces are as the cut leaves them, and may keep part of the boundary. r²SCAN relaxed the faces on a coarser mesh, and their energy is on the bicrystal's. The values in PBEsol and RPBE are single points on r²SCAN's structures, scaled evenly to each method's own bulk volume. The bicrystal's mesh has 156 k-points, a Gaussian smearing of 0.15 eV is extrapolated to none, and the smooth cutoff's middle is 450 eV in r²SCAN, 450 eV in PBEsol and 450 eV in RPBE. The search for lower electronic states was on for these energies.", "search": "Potentials only proposed the structures. 1,850 trials, many with annealing, varied the grains' slide and the boundary's number of atoms, in repeats of up to 4 coincidence cells. Most ran on the learned potential NEP89, and the learned potential PET-MAD ranked the best. The first two searches, which were independent, ended on the same energy. r²SCAN relaxed 3 candidates, and this is the lowest that ended soundly, or the simplest within 0.003 J/m² plus 0.7% of it. The cut is the weakest that the potential found among 24 flat and wavy ones.", "lab_check": "This sort missed its lab check, of clean boundaries in metals. The median of three of our higher-energy boundaries stood for a polycrystal. The energies were measured hot, and ours are at 0 K. Works of separation are unchecked.", "our_tests": "These are of samples from all our crystals. Of 62 boundaries searched again, about three times as long and from other seeds, 4 fell by 3 to 5% in energy and no other by over 1%. In 30, grains 1.7 times as thick changed the energy by 1.3% on average (at most 6.5%), and the excess volume by 0.03 Å (10% of its mean). Relaxing 13 again, with no symmetry and the program's own tolerances and test for saddles, left 12 within 0.5%, while one grain of the other transformed. On six, VASP's r²SCAN was within 3% of our DFT code's in the work of separation, and in the energy within 4%, or 0.003 J/m² for a twin of 0.02.", "geometry": {"relation": "The upper grain is the lower one turned by 180° about the boundary's normal.", "disorientation_deg": 38.9, "lower_grain's_directions": {"x": "[1-10]", "y": "[11-4]"}, "r²SCAN_lattice_constants_A": [3.801, 3.801, 3.801], "in_series": ["symmetric tilt about [1-10], at 141.1° (the tilt angle, which is 0° on (001))", "the misorientation of the (114) twin, on other planes through [1-10], at 90.0° (the plane's inclination to (114))"]}, "boundary_energy_J_m2": {"r²SCAN": 1.179, "PBEsol": 1.328, "RPBE": 1.069}, "work_of_separation_J_m2": {"r²SCAN": 3.84, "PBEsol": 4.14, "RPBE": 3.0}, "agreement": "The methods agree on the sign of the boundary's energy, and span 22% of r²SCAN's value. The methods agree on the sign of the work of separation, and span 30% of r²SCAN's value.", "r²SCAN_form": {"about": "A bond joins atoms within 3.24 Å. An atom is disturbed if its nearest shells, of twelve or more atoms, lie, as a root mean square, over a tenth of the shortest bond from their places in either grain. A hole's radius is the distance from its middle to the nearest nucleus. Counts are for one boundary.", "excess_volume_A3_per_A2": 0.27, "repeat_in_coincidence_cells": 1, "repeat's_area_A2": 21.7, "the_boundary's_plane_is": "a glide plane", "disturbed_atoms_per_nm2": 36.9, "net_bonds_missing_per_nm2": 27.7, "bonds_cut_in_separation_per_nm2": 27.7, "shortest_distances_A": {"bicrystal": {"Rh–Rh": 2.49}, "bulk": {"Rh–Rh": 2.69}}, "roomiest_hole's_radius_A": {"bicrystal": 2.08, "bulk": 1.9}}, "r²SCAN_sites": {"about": "The 4 most disturbed of the boundary's unlike sites, and then the bulk's.", "columns": ["element", "height_over_the_boundary_A", "in_each_repeat", "bonds", "shortest_bond_A", "mean_bond_A", "voronoi_volume_A3", "bader_charge_e"], "rows": [["Rh", 0.55, 2, 10, 2.49, 2.63, 14.1, -0.03], ["Rh", 1.68, 2, 11, 2.64, 2.69, 14.6, -0.03], ["Rh", 1.1, 2, 10, 2.49, 2.66, 14.9, 0.02], ["Rh", 2.37, 2, 11, 2.65, 2.67, 14.4, 0.0], ["Rh", "bulk", null, 12, 2.69, 2.69, 13.7, 0.0]]}, "r²SCAN_other_forms": [{"repeat_in_coincidence_cells": 1, "boundary_energy_J_m2": 1.336, "excess_volume_A3_per_A2": 0.36}], "r²SCAN_structure": {"about": "The relaxed bicrystal, in Cartesian Å. One boundary lies at z = 12.30, and the other at about 0.", "cell": [[2.687, 0.0, 0.0], [0.0, 8.062, 0.0], [0.0, 0.0, 24.61]], "atoms": ["Rh 0.67 2.05 0.55", "Rh 2.02 4.21 1.10", "Rh 0.67 6.54 1.68", "Rh 2.02 0.67 2.37", "Rh 0.67 2.92 3.01", "Rh 2.02 5.17 3.61", "Rh 0.67 7.39 4.25", "Rh 2.02 1.57 4.90", "Rh 0.67 3.83 5.52", "Rh 2.02 6.05 6.15", "Rh 0.67 0.20 6.78", "Rh 2.02 2.46 7.40", "Rh 0.67 4.70 8.06", "Rh 2.02 6.93 8.69", "Rh 0.67 1.11 9.29", "Rh 2.02 3.36 9.94", "Rh 0.67 5.55 10.62", "Rh 2.02 7.88 11.20", "Rh 0.67 1.98 11.76", "Rh 2.02 6.01 12.85", "Rh 0.67 3.85 13.41", "Rh 2.02 1.52 13.99", "Rh 0.67 7.39 14.67", "Rh 2.02 5.14 15.32", "Rh 0.67 2.90 15.92", "Rh 2.02 0.67 16.55", "Rh 0.67 6.49 17.21", "Rh 2.02 4.23 17.82", "Rh 0.67 2.02 18.46", "Rh 2.02 7.86 19.09", "Rh 0.67 5.60 19.71", "Rh 2.02 3.36 20.36", "Rh 0.67 1.13 21.00", "Rh 2.02 6.95 21.60", "Rh 0.67 4.70 22.24", "Rh 2.02 2.51 22.93", "Rh 0.67 0.18 23.51", "Rh 2.02 6.08 24.06"]}, "notes_on_the_results": {"doubts": ["In r²SCAN the cleaved cell is spin-polarised."]}, "run_times": ["search for the boundary's low forms, on the learned potential NEP89 (in LAMMPS) and the learned potential PET-MAD, 2 runs: 496 to 564 s each on 16 vCPUs (AMD EPYC, Intel Xeon).", "r²SCAN relaxation of the bulk, in our DFT code (1 atoms): 15 s on 16 vCPUs (AMD EPYC).", "r²SCAN relaxation of one form of the boundary, with single points of it and of the perfect crystal, in our DFT code, 3 runs (38 atoms): 77 to 85 s each on 16 vCPUs (AMD EPYC).", "search for the boundary's lowest vacancy and self-interstitial, on the search's potentials (152 atoms): 89 s on 16 vCPUs (AMD EPYC).", "r²SCAN relaxation of the boundary's supercell, in our DFT code, 2 runs (152 atoms): 52 to 145 s each on 16 vCPUs (AMD EPYC).", "search for the weakest cut, on the learned potential PET-MAD (38 atoms): 34 s on 16 vCPUs (Intel Xeon).", "r²SCAN relaxation and single point of the cleaved cell, in our DFT code (38 atoms): 594 s on 16 vCPUs (AMD EPYC).", "r²SCAN single points of the bicrystal and the perfect crystal, in our DFT code, 2 runs (38 atoms): 310 to 476 s each on 16 vCPUs (AMD EPYC).", "PBEsol relaxation of the bulk, in our DFT code (1 atoms): 12 s on 16 vCPUs (AMD EPYC).", "PBEsol single points of the bicrystal and the perfect crystal, in our DFT code (19 atoms): 186 s on 16 vCPUs (AMD EPYC).", "PBEsol single point of the cleaved cell, in our DFT code (38 atoms): 116 s on 16 vCPUs (AMD EPYC).", "RPBE relaxation of the bulk, in our DFT code (1 atoms): 13 s on 16 vCPUs (AMD EPYC).", "RPBE single points of the bicrystal and the perfect crystal, in our DFT code (19 atoms): 202 s on 16 vCPUs (AMD EPYC).", "RPBE single point of the cleaved cell, in our DFT code (38 atoms): 128 s on 16 vCPUs (AMD EPYC)."]}